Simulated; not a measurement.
{"material": "amorphous Si₈₂Mg₁₈ oxynitride with 15% N", "nominal_atomic_percent": {"Mg": 6.68, "N": 9.43, "O": 53.44, "Si": 30.45}, "how_its_cells_were_made": "The learned potential PET-MAD-S 1.6 cooled 6 melts of about 102 atoms (starting temperature 3900 to 4400 K) at 87 to 97 K/ps, with its pressure corrected to DFT's, to 45% of their starting temperature, and then to 300 K in a few ps. VASP, in r²SCAN+rVV10 without spin, then relaxed each glass's atoms and volume at 0 K. Springs kept the hot anions from pairing. So fast a quench leaves more disorder than a real glass has, and the composition may really crystallise or unmix.", "cell": "Number 1 of 6. One cell's values scatter about the glass's.", "atoms_in_the_cell": {"Mg": 7, "N": 10, "O": 54, "Si": 31}, "structure": {"method": "A learned potential's quench, last relaxed in r²SCAN+rVV10 by our DFT code.", "cubic_cell_side_angstrom": 11.052, "positions_angstrom": {"Mg": [[3.66, 10.46, 9.09], [4.96, 8.82, 4.82], [3.21, 3.57, 6.0], [2.11, 3.55, 1.99], [3.8, 5.88, 3.38], [7.9, 5.14, 7.81], [1.21, 0.68, 1.99]], "N": [[8.52, 2.59, 0.96], [3.34, 8.38, 9.68], [8.73, 9.8, 2.09], [5.07, 9.32, 0.61], [7.24, 6.28, 6.11], [0.73, 4.89, 2.7], [1.43, 9.95, 3.05], [4.88, 6.9, 1.07], [6.18, 4.22, 8.56], [9.38, 0.58, 5.47]], "O": [[8.88, 2.15, 3.46], [7.13, 0.14, 3.92], [2.76, 1.82, 6.6], [10.29, 10.03, 7.47], [8.8, 0.09, 10.79], [0.8, 0.96, 4.57], [6.18, 8.84, 6.51], [1.2, 2.2, 0.73], [1.26, 9.67, 5.76], [1.82, 1.77, 9.21], [8.33, 8.54, 10.68], [9.66, 4.78, 7.36], [3.77, 8.47, 3.02], [9.01, 4.77, 2.56], [5.35, 4.34, 5.34], [10.72, 9.31, 0.33], [10.4, 2.53, 9.93], [4.21, 0.57, 10.61], [1.12, 8.31, 8.01], [3.77, 4.64, 1.72], [8.01, 7.73, 8.17], [4.75, 2.17, 4.24], [6.75, 3.56, 3.1], [6.55, 9.75, 9.1], [1.48, 4.14, 9.91], [2.55, 1.85, 2.89], [6.64, 0.36, 1.21], [10.55, 3.14, 5.4], [6.86, 1.97, 10.15], [3.34, 10.97, 4.61], [1.9, 10.71, 8.02], [7.63, 10.88, 7.15], [1.15, 4.09, 7.18], [8.66, 8.84, 5.85], [6.02, 7.4, 9.83], [4.76, 6.06, 7.26], [4.78, 10.83, 7.52], [7.12, 2.3, 5.38], [2.62, 4.79, 4.56], [4.92, 6.84, 4.71], [10.39, 4.58, 0.42], [3.47, 4.02, 8.04], [8.3, 4.2, 9.9], [1.85, 7.13, 3.83], [4.48, 0.25, 2.3], [6.02, 4.25, 0.3], [1.77, 7.95, 1.35], [0.79, 7.18, 10.25], [4.19, 5.45, 10.05], [0.23, 1.38, 7.15], [6.16, 9.03, 3.02], [2.22, 6.17, 8.39], [10.36, 6.92, 1.47], [0.17, 5.66, 5.34]], "Si": [[5.63, 5.94, 5.87], [5.04, 8.34, 1.97], [10.8, 4.46, 6.36], [8.28, 3.33, 2.51], [6.03, 3.12, 4.5], [1.96, 7.56, 9.17], [4.96, 11.0, 0.77], [1.76, 1.29, 7.67], [2.07, 8.43, 2.85], [10.42, 5.32, 1.86], [4.73, 5.0, 8.52], [10.77, 1.57, 5.63], [6.21, 10.2, 7.57], [7.28, 8.35, 9.49], [0.95, 2.62, 10.25], [6.73, 3.62, 10.0], [8.13, 1.27, 4.59], [0.82, 9.68, 7.32], [9.02, 10.32, 6.51], [1.24, 5.58, 4.13], [3.79, 1.08, 3.51], [4.67, 7.95, 10.62], [7.76, 1.22, 0.23], [9.13, 9.69, 0.5], [4.73, 5.24, 0.56], [1.99, 4.61, 8.46], [9.43, 3.49, 10.81], [1.69, 10.64, 4.55], [7.3, 10.23, 2.62], [7.58, 7.83, 6.57], [0.33, 7.83, 0.59]]}}, "density": {"method": "The volume that VASP's r²SCAN+rVV10 gave after the learned potential's quench.", "known_error": "It was 4% from the measured density (root mean square) in 45 oxide glasses and dense films.", "g_per_cm3": 2.51}, "thermal_conductivity": {"method": "Calculated by the harmonic theory of Allen and Feldman, in r²SCAN+rVV10 without spin, by our plane-wave PAW DFT code. That relaxed the cell's atoms again at its volume, to 0.003 eV/Å, and found its force constants by perturbation theory, at 500 eV and Γ. They were interpolated to 4×4×4 wavevectors, with the long-ranged forces of the Born charges. A mode's diffusivity sums its couplings to the others by the heat flux, and we gave that sum's delta function a Gaussian's standard deviation of 1.5 meV, which is four spacings of the lower half of the modes. The modes have Bose–Einstein statistics, and the structure is frozen at every temperature. Anharmonicity, the long free paths of sound waves, any electrons' heat and a film's interfaces are left out.", "known_error": "It usually reads low, and it failed its check on films. For about 55 bulk oxide glasses at room temperature, it gave a median 0.8 of the measured value, and 0.65 to 1.1 for eight in ten. About a quarter of those were measured as diffusivities, which we multiplied by our own heat capacities. For 19 oxide and nitride films the median was 0.8 too, but that range was 0.5 to 1.6, and it predicted the changes between one laboratory's films no better than assuming none. In–Zn and In–Ga–Zn oxides read 0.45 to 0.75, and no oxide of Hf or Zr could be checked. Other temperatures are nearly unchecked, and the cold values can be much lower still, as Si₃N₄'s was at 100 K.", "at_300_k_w_per_m_k": 0.999, "along_x_y_and_z_at_300_k_w_per_m_k": [1.02, 0.998, 0.976], "by_temperature_w_per_m_k": {"100 K": 0.474, "150 K": 0.678, "200 K": 0.821, "250 K": 0.923, "300 K": 0.999, "400 K": 1.1, "500 K": 1.16, "600 K": 1.21}}, "dielectric_response": {"method": "Perturbation theory in r²SCAN+rVV10 by our DFT code, on a shifted 2×2×2 mesh, with the ions' part from the harmonic modes at Γ. One soft mode can dominate that part in a cell.", "known_error": "These weren't themselves checked against measurements. In 356 oxide cells both constants were a median 2% above those of a method in VASP, whose static constant erred by about 25% against measured oxides. That one was 1.6 to 1.8 times too high for five of nine films with much La or Zr, and only 0.4 to 0.6 of the four highest measured constants, those of Nb₂O₅, SrTa₂O₆, LaLuO₃ and a bismuth borate.", "electronic_dielectric_constant": 2.53, "static_dielectric_constant": 5.92, "mean_born_charges_e": {"Mg": 2.07, "N": -1.95, "O": -1.71, "Si": 3.13}}, "run_times": ["r²SCAN+rVV10 relaxation, perturbation theory with a field and Allen–Feldman sums in our DFT code (102 atoms): 510 s on 16 vCPUs (AMD EPYC)."]}